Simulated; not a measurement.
{"formula": "NaNbS2", "space_group": "P6_3/mmc", "property": "Seebeck coefficient against doping and temperature", "of": {"carriers": "electrons"}, "method": {"name": "Boltzmann equation at a constant relaxation time, on r²SCAN's bands with spin–orbit coupling", "program": "The DFT code and BoltzTraP2 26.3.1", "known_error": "In our tests on 18 doped crystals with gaps under 1 eV in r²SCAN, it missed 76 measured coefficients by 24 μV/K in the median, and nine in ten by under 100. Our checks add no k-points between the lines that a note describes, so a value can occasionally be off by several times what they show, above all where many bands cross near an edge, as in a supercell."}, "notes": ["Each mass is that of one parabolic band with as many electrons and the same conductivity or Seebeck coefficient. Those are of the electrons alone, and count the undoped crystal's own among them.", "The values without an axis are for grains of all orientations side by side.", "While one sign of carrier conducts, the coefficient depends on how the relaxation time changes with energy, and not on its length. The second set of values has scattering in proportion to the density of states, which in doped crystals missed measurements by more, nearly always falling short, and sometimes had the wrong sign.", "The highest power factor is sought among the dopings of 10¹⁷ to 10²¹ per cm³ that give the coefficient the carriers' own sign, and leave the Fermi level within 0.5 eV of the gap.", "Doping only moves the Fermi level in the static crystal's bands, which is crude at 10²¹ per cm³. Phonon drag and polarons are left out, and whether the crystal can be so doped or so heated isn't calculated."], "caution": "Some of these results are doubtful; see the notes after them.", "structure": {"cell": {"a": 3.416, "c": 14.148}, "sites": [["Na", "2a", 0, 0, 0], ["Nb", "2b", 0, 0, 0.25], ["S", "4f", "1/3", "2/3", 0.1402]], "relaxed_in": "r²SCAN", "starting_structure": "a measured one from the Crystallography Open Database"}, "values": {"net_doping_per_cm3": [1e+18, 1e+19, 1e+20, 1e+21], "seebeck_coefficient_microvolt_per_K": {"300 K": [-593, -396, -208, null], "600 K": [-683, -489, -294, -118], "900 K": [-281, -520, -342, -155]}, "seebeck_coefficient_with_scattering_by_density_of_states_microvolt_per_K": {"300 K": [-539, -342, -157, null], "600 K": [-612, -436, -243, null], "900 K": [226, -399, -293, -118]}, "seebeck_coefficient_by_axis_microvolt_per_K": {"a": {"300 K": [-592, -394, -206, -68], "600 K": [-682, -488, -293, -120], "900 K": [-240, -520, -344, -161]}, "c": {"300 K": [-595, -398, -210, null], "600 K": [-685, -490, -295, null], "900 K": [-332, -520, -338, null]}}, "conductivity_over_relaxation_time_1e18_per_ohm_m_s": {"300 K": [0.044, 0.44, 4.3, 38], "600 K": [0.04, 0.4, 4.0, 37], "900 K": [0.095, 0.38, 3.7, 34]}, "conductivity_over_relaxation_time_by_axis_1e18_per_ohm_m_s": {"a": {"300 K": [0.035, 0.35, 3.4, 30], "600 K": [0.032, 0.32, 3.1, 28], "900 K": [0.079, 0.3, 2.9, 27]}, "c": {"300 K": [0.061, 0.61, 6.0, 56], "600 K": [0.058, 0.57, 5.7, 53], "900 K": [0.13, 0.54, 5.2, null]}}, "undoped_seebeck_coefficient_microvolt_per_K": {"600 K": null, "900 K": null}, "undoped_seebeck_coefficient_with_scattering_by_density_of_states_microvolt_per_K": {"600 K": 519, "900 K": 348}, "undoped_seebeck_coefficient_by_axis_microvolt_per_K": {"a": {"600 K": -24, "900 K": -8}, "c": {"600 K": null, "900 K": null}}, "undoped_conductivity_over_relaxation_time_1e18_per_ohm_m_s": {"600 K": 0.0037, "900 K": 0.088}, "undoped_conductivity_over_relaxation_time_by_axis_1e18_per_ohm_m_s": {"a": {"600 K": 0.0031, "900 K": 0.075}, "c": {"600 K": 0.005, "900 K": 0.11}}, "undoped_carriers_of_each_sign_per_cm3": {"600 K": 4.6e+16, "900 K": 1.2e+18}, "fermi_level_above_the_conduction_band_bottom_eV": {"300 K": [-0.11, -0.05, 0.02, 0.15], "600 K": [-0.28, -0.16, -0.04, 0.13], "900 K": [-0.43, -0.3, -0.12, 0.11]}, "conductivity_mass_in_electron_masses": {"300 K": [0.64, 0.65, 0.66, 0.74], "600 K": [0.7, 0.7, 0.71, 0.77], "900 K": [0.76, 0.76, 0.76, 0.82]}, "seebeck_mass_in_electron_masses": {"300 K": [2.2, 2.2, 2.2, null], "600 K": [2.2, 2.2, 2.3, 2.2], "900 K": [2.2, 2.2, 2.2, 2.1]}, "highest_power_factor_over_relaxation_time_1e10_W_per_m_K2_s": {"300 K": null, "600 K": 54, "900 K": 83}, "doping_at_that_power_factor_per_cm3": {"300 K": null, "600 K": 6e+20, "900 K": 9e+20}, "seebeck_coefficient_at_that_power_factor_microvolt_per_K": {"300 K": null, "600 K": -153, "900 K": -164}, "gap_of_these_bands_eV": 0.79}, "ground_state": {"method": "r²SCAN", "program": "dft", "energy_above_hull_meV_per_atom": 0, "magnetic_order": "none"}, "notes_on_the_results": {"notes": ["The undoped crystal's own electrons and holes change the coefficient by 10 μV/K or more up to 10¹⁹ per cm³ at 900 K, and the second set's often at heavier doping and lower temperature too. Those values hang on the gap, and on giving electrons and holes the same relaxation time. r²SCAN usually makes a gap too narrow. HSE06 gives these bands a gap of 1.12 eV.", "The bands have a gap of 0.79 eV, against a gap of 0.79 eV without spin–orbit coupling.", "The sums count the calculated bands' states within 1.2 eV of the band edges, with BoltzTraP2's limit on the Fermi function's argument (fd._FD_XMAX) set to 60. For the second set, our script finds the mean squared velocity at each energy in bins of 0.005 meV, on up to eight randomly shifted k-meshes.", "BoltzTraP2 interpolated the bands from 235 k-points that symmetry leaves distinct, and misses further points near the edges by about 1 meV. The crystal's lattice planes lie up to 14.1 Å apart, so each k-point near a band edge was put on a line of 12 across the zone, at right angles to those planes. As a check, the sums were repeated with lines of half as many, and with a Fourier series that is smoother from one line to the next, each time with other random shifts. That changes the given tables of Seebeck coefficients and conductivities by 5% or less, with a coefficient's size taken as at least 86 μV/K and at most 500. Any that it changes by over 5%, or doesn't give, is null, as is an axis's coefficient wherever its conductivity is. So is any mass or power factor that rests on one, or itself changes by over 10%, or whose best doping isn't settled.", "The undoped values hang on the gap, and the coefficient above all on the assumption that electrons and holes have the same relaxation time. At 600 K they hold only for a perfect crystal, since a real one's defects can outnumber so few carriers. At 300 K so few carriers cross the gap that they aren't given.", "The remaining notes are on the crystal's structure and ground state.", "At its size, the gap in r²SCAN is typically 20 to 40% too narrow, by our tests, and can be under half the real one."]}, "run_times": {"this_property": ["r²SCAN+SOC single point with band energies, 2 runs (8 atoms, 162 k-points): 6 s (bands at 32 k-points) and 14 s (bands at 104 k-points) on 16 vCPUs (AMD EPYC).", "r²SCAN+SOC single point with band energies (8 atoms, 162 k-points, bands at 145 k-points): 2.1 min on 4 vCPUs (Intel Xeon).", "BoltzTraP2, band interpolation and Boltzmann transport, 3 runs (8 atoms, 10 bands): from 15 s (136 irreducible k-points) to 25 s (235 irreducible k-points) on 4 vCPUs (AMD EPYC), summing to 59 s.", "Together these used 18 vCPU-minutes."]}}